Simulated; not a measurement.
{"formula": "CuInSiS4", "space_group": "I-4", "property": "point defect", "of": {"defect": "Tm on In's site"}, "method": {"name": "r²SCAN supercell at one k-point, searched from several starting structures in PBEsol, corrected for its size, and set against HSE06's band edges, with the 4f electrons of Tm held in the core, as many as Tm³⁺ has", "program": "VASP 6.6.1, with our DFT code for the band edges and the permittivity, and pydefect 0.10.1 for the correction", "known_error": "This sort of defect wasn't checked systematically, but donors' levels deeper than 0.1 eV were 0.4 eV from measured ones on average, and anion vacancies' 0.6 eV; any level at which the 4f shell of Tm gains or loses an electron is missing, and so is any charge that needs one, and localised holes were up to 0.8 eV too deep; formation energies were 0.5 eV off for Schottky and Frenkel pairs, nearly all in halides, and a like calculation of neutral oxygen vacancies was 0.8 eV off."}, "notes": ["Charges from +2 to −2 were calculated, in a supercell of 56 atoms whose images lie 11.2 Å apart. There, at one mean-value k-point, away from Γ, VASP relaxed 15 defect structures with PBEsol, and then, with r²SCAN, the best at each charge that the defect held. A relaxation stops, often at its first step in the second functional, once it is predicted to gain under 4 meV more in the first or 8 meV in the second, and that gain is counted. One that runs out of steps may have up to 50 meV left. The size correction (after Kumagai and Oba) uses a static permittivity of 8.7 to 9.6 by axis.", "The remaining notes are on the crystal's structure and ground state.", "r²SCAN puts Cu's and Ag's filled d levels too high, so such a compound's gap is typically 0.6 to 1.1 eV too narrow, and can close."], "caution": "Some of these results are doubtful; see the notes after them.", "values": {"host_band_gap_eV": 2.72, "stable_charges": [1, 0, -2], "transition_levels": [{"charges": "+1/0", "above_valence_band_eV": 0.03, "below_conduction_band_eV": 2.69}, {"charges": "0/-2", "above_valence_band_eV": 2.63, "below_conduction_band_eV": 0.09}], "formation_energy_with_fermi_level_at_valence_band_top_eV": {"+1": 0.92, "0": 0.95, "-1": 3.7, "-2": 6.2}, "formation_energy_with_fermi_level_in_mid_gap_eV": 0.95, "growth_for_these_energies": {"favours_the_defect": "most", "chemical_potentials_from_elements_at_0_K_eV": {"Tm": -4.54, "In": -0.58}, "in_equilibrium_with": ["solid SiS₂ from the Materials Project", "solid Cu₄Si from our own calculations", "solid Cu₅Si₂S₇ (structure by analogy)", "solid Tm₃CuSiS₇ (structure by analogy)"]}, "unpaired_electrons_outside_4f_shells": {"+1": 1, "0": 0, "-2": 0}, "capture_of_a_carrier": {"charge_before": -2, "captures": "hole", "zero_phonon_line_eV": 2.5, "relaxation_energy_eV": 0.5, "mean_phonon_energy_meV": 30, "huang_rhys_factor": 17.0, "classical_barrier_to_nonradiative_capture_eV": 1.99, "emission_peak_if_radiative_eV": 2.0, "emission_width_at_300_K_eV": 0.4}}, "structure": {"cell": {"a": 5.597, "c": 9.74}, "sites": [["Cu", "2a", 0, 0, 0], ["In", "2b", 0, 0, 0.5], ["Si", "2c", 0, 0.5, 0.25], ["S", "8g", 0.2167, 0.2547, 0.1375]], "relaxed_in": "r²SCAN", "starting_structure": "a calculated one, made by putting other elements into a structure from the Materials Project or the Crystallography Open Database and relaxing it with the learned potential PET-OMat"}, "ground_state": {"method": "r²SCAN", "program": "our DFT code", "energy_above_hull_meV_per_atom": 0, "magnetic_order": "none"}, "notes_on_the_results": {"notes": ["Aligned by the mean electrostatic potential, HSE06's valence-band top lies 0.70 eV below r²SCAN's, and its conduction-band bottom 0.15 eV above r²SCAN's, whose gap is 1.86 eV with the supercell's settings. Unless it is said below, a deep level stays put while those edges move, so its depth changes by that edge's shift.", "At the level (+1/0) the hole is localised on a single Cu (one with 4 S neighbours), though it is at the point of spreading. Its energy is taken from the orbital that it empties, in the distorted cell with that orbital filled, since r²SCAN would spread it out, and moves with the valence-band top from r²SCAN to HSE06. The level (0/−2) takes more than one electron at once (negative U), and there the charge −1 lies 0.12 eV higher.", "At a charge of 0, it has 4 S at 2.58 Å, where In had 4 S at 2.49 Å. At a charge of −2, it has 5 S at 2.59 to 2.70 Å, where In had 4 S at 2.49 Å, and lies 0.4 Å off the site, and one S atom has moved 0.9 Å towards the defect's site. At a charge of +1 the defect has the localised hole. 60% of its orbital is on one Cu, with 7% on one S nearby. The Cu's 4 bonds to S, of 2.30 Å, lengthen by between 0.00 and 0.03 Å.", "At a charge of −2 the defect can capture a hole from the valence-band top, which frees 2.50 eV. The atoms then move, by 4.9 amu^½ Å in mass-weighted distance, and give 0.50 eV to phonons, so the emission peaks at 2.00 eV. Of that relaxation, 0.04 eV is the correction for the cell's size, mostly for the ions' polarisation beyond it. The motion and its forces are only those within the cell. By the forces that set off that motion, the phonons' mean energy is 30 meV, and so the Huang–Rhys factor is 17. That makes the band 0.29 eV wide at half its height in the cold, and 0.40 eV at 300 K. The two states' parabolas cross 2.0 eV up, which is the classical barrier to capture without light. Any error in HSE06's gap passes into these energies. This capture is at the level (−1/−2), 2.50 eV above the valence-band top and 0.21 eV below the conduction-band bottom. That isn't among the levels above, since the state at a charge of −1 misses being stable by 0.12 eV where it comes nearest. In that state, with one unpaired electron and 39% of the atoms' spin on one In, it has 5 S at 2.58 to 2.92 Å, where In had 4 S at 2.49 Å, and lies 0.5 Å off the site. Stiff modes rule the phonons' mean energy, so the Huang–Rhys factor is a lower bound. This isn't the light of a transition within Tm's own d or f shells, which wasn't calculated. In our tests in GaN, this method's emission peaks were 0.15 to 0.9 eV too low.", "The 4f electrons of Tm are held in the core, so any band edge, level or trapping that they would bring is left out. That near the conduction-band bottom, and at so high a charge, (0/−2) may not lie in the gap at all, given the error of the correction for the cell's size.", "The level (0/−2) lies inside r²SCAN's own conduction band, and would leave the gap if it moved with that edge to HSE06's. The level (+1/0) lies so near the valence-band top that the charge +1 may not be stable. An electron that might trap itself beside it wasn't sought. Only the nearest neighbours are listed, so longer bonds may be left out. HSE06 often makes so wide a gap too narrow, by a few tenths of an eV or, in the widest, by over 2 eV, so levels may lie further from one edge or both than is given, and one just inside the true gap may be missed. The edges' error also passes into the formation energies of charged states, and of those with a shallow or localised carrier."]}, "run_times": {"this_property": ["Our DFT code, r²SCAN single point (7 atoms, 4×4×4 k-mesh): 5 s on 4 vCPUs (Intel Xeon 6975P-C).", "Our DFT code, HSE06 single point with band energies (7 atoms, 4×4×4 k-mesh, bands at 1 k-point): 21 s on 16 vCPUs (AMD EPYC).", "Our DFT code, r²SCAN single point with band energies (7 atoms, 128 k-points, bands at 4 k-points): 6 s on 4 vCPUs (Intel Xeon 6975P-C).", "Our DFT code, r²SCAN DFPT Γ-point phonons, permittivity and Born charges with their ground state (7 atoms, 5×5×5 k-mesh, further k-points of its own for the field's response): 25 s on 16 vCPUs (AMD EPYC).", "pydefect, finite-size charge corrections, 20 runs: 2 s each on 4 vCPUs (Intel Xeon), summing to 40 s.", "Its runs, timed or not, include those on the perfect crystal, and any on an element, but not those behind its hull of competing phases."]}}